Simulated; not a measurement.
{"material": "amorphous Ge₁₄Se₅₆Te₃₀", "family": "selector and phase-change alloys", "design": {"base": "Se", "second": "Ge", "second_percent": 14, "third": "Te", "third_percent": 30, "fourth": null, "fourth_percent": 0}, "nominal_atomic_percent": {"Ge": 14.0, "Se": 56.0, "Te": 30.0}, "method": "One cell of this glass, which learned potentials quenched from the melt and DFT then relaxed. One cell's values scatter about the glass's. The melts were cooled under a load, which was chosen to bring six trial glasses near their measured densities. So fast a quench leaves more disorder than a real glass has, and the composition may really crystallise or unmix. VASP then calculated the cells in r²SCAN+rVV10 at one k-point, without spin. A cell counts as relaxed if no force is over 0.15 eV/Å. A learned potential proposes how the ions follow a strain or a field, and directions in which it slides are pinned. That can leave one cell's modulus a fifth too high. The moduli are Voigt's averages, an upper bound. Neighbours are counted within 0.4 Å of the sum of their covalent radii but not across four-membered rings, and their means are over the atoms. The mean bond length averages each kind of bond's median. The formation energy is from the elements' crystals and molecules, whose runs had their own cutoff and k-meshes, with no correction. The electrons' responses are plain r²SCAN's. The spectrum is of independent electrons on a finer mesh, with the empty bands raised by HSE06's shift. Tauc's line is fitted where α is 100,000 to 400,000 per cm. The index is at 1550 nm, from that spectrum alone. The index leaves out the defects' absorption, below the Tauc gap or under 0.25 eV in r²SCAN. A nearly gapless cell's index can be a fifth from the others'.", "check_against_measurements": {"summary": "Against measurements on chalcogenide films and glasses, this method's mean error, and its root-mean-square error in a change, were: density 3% low and 4% (32 cases, and 1 with no value); Young's modulus 14% low and 20% (32 cases); index 7% high and 11% (18 cases); dielectric constant κ 4% high and 24% (8 cases, and 2 with no value); Tauc gap 22% low and 29% (27 cases). Over amorphous materials of all sorts, they were 1% high and 2% for 50 bond lengths, and 1% high and 13% for 53 coordination numbers. Between like materials the Tauc gap did no better than predicting no change. There were too few cases to judge dielectric constant κ. No formation energy or thermal conductivity was compared.", "properties": {"density": {"bar": "met", "least_change_taken_as_resolved": "10%"}, "Young's modulus": {"bar": "missed, with an error in a change of 20%, against a bar of 13% and 44% for predicting no change", "least_change_taken_as_resolved": "22%"}, "refractive index": {"bar": "missed, with an error in a change of 11%, against a bar of 3.5% and 22% for predicting no change", "least_change_taken_as_resolved": "13%"}, "mean bond length": {"bar": "missed, with an error in a change of 2.7% among films, against a bar of 2% and 22% for predicting no change", "least_change_taken_as_resolved": "4%"}, "mean coordination number": {"bar": "missed, with an error in a change of 13% (15% among films), against a bar of 10% and 69% for predicting no change", "least_change_taken_as_resolved": "17%"}}, "failed": {"Tauc gap, between like materials": "an error in a change of 29%, against a bar of 9% and 24% for predicting no change"}}, "atoms_in_the_cell": {"Ge": 14, "Se": 56, "Te": 30}, "density_g_per_cm3": 4.658, "youngs_modulus_gpa": 12.623, "mean_coordination": 2.28, "mean_bond_length_angstrom": 2.481, "formation_energy_ev_per_atom": -0.041, "static_dielectric_constant": 11.951, "refractive_index": 2.913, "tauc_gap_ev": 1.23, "bulk_modulus_gpa": 9.856, "shear_modulus_gpa": 4.906, "electronic_dielectric_constant": 8.063, "hse06_gap_between_levels_at_gamma_ev": 1.342, "failures": [], "structure_from_the_learned_potential": {"cubic_cell_side_angstrom": 14.773, "positions_angstrom": {"Ge": [[2.681, 9.715, 5.346], [9.833, 0.147, 4.75], [13.803, 6.633, 8.63], [11.623, 7.926, 10.89], [6.411, 0.643, 3.544], [13.913, 4.948, 5.529], [2.619, 4.743, 4.369], [1.439, 11.101, 7.646], [3.878, 1.592, 4.856], [1.764, 4.442, 7.98], [2.087, 6.275, 13.55], [4.158, 2.059, 8.782], [4.54, 7.769, 3.82], [10.454, 3.679, 4.624]], "Se": [[4.046, 7.938, 6.127], [10.06, 3.028, 6.866], [0.647, 4.626, 12.629], [10.585, 14.591, 10.645], [6.732, 8.485, 3.214], [10.372, 11.743, 9.017], [13.415, 8.778, 9.583], [13.81, 11.393, 14.157], [14.646, 3.311, 7.099], [5.944, 2.718, 4.59], [0.423, 0.011, 0.625], [1.535, 6.535, 1.056], [9.846, 7.362, 9.364], [9.19, 5.605, 4.08], [3.385, 11.742, 6.391], [4.612, 0.37, 10.428], [9.339, 6.504, 6.325], [10.995, 9.421, 12.594], [3.64, 4.477, 6.51], [14.132, 14.69, 4.656], [4.719, 10.969, 12.683], [6.425, 14.625, 14.387], [12.657, 0.624, 9.832], [6.671, 1.487, 1.289], [3.407, 2.009, 13.419], [7.296, 5.922, 0.542], [2.073, 2.577, 3.632], [12.049, 8.421, 3.508], [9.362, 5.183, 10.126], [11.11, 0.899, 6.632], [2.3, 9.89, 9.506], [7.648, 14.07, 5.058], [0.812, 6.227, 4.423], [4.312, 14.343, 3.701], [12.663, 6.664, 6.539], [4.635, 10.129, 8.993], [2.897, 9.346, 3.02], [0.445, 9.625, 6.071], [12.4, 6.035, 12.066], [11.539, 3.029, 14.362], [9.684, 1.939, 3.185], [14.654, 12.692, 8.344], [11.09, 6.243, 0.757], [10.832, 12.854, 4.098], [14.15, 9.355, 2.779], [8.892, 10.237, 5.653], [12.725, 3.772, 3.878], [2.51, 3.31, 9.907], [1.28, 13.467, 4.189], [1.612, 8.297, 12.346], [4.335, 5.832, 12.896], [7.215, 5.414, 11.068], [6.284, 3.061, 8.358], [3.296, 0.718, 6.995], [4.338, 5.582, 2.963], [1.394, 6.697, 8.546]], "Te": [[9.11, 1.866, 11.025], [12.454, 11.435, 12.009], [12.803, 1.226, 1.082], [10.914, 10.061, 7.183], [5.414, 11.39, 1.847], [12.283, 12.097, 1.426], [2.626, 9.985, 13.99], [5.779, 5.48, 8.958], [8.191, 10.569, 10.046], [5.444, 9.065, 11.155], [5.02, 3.833, 14.331], [10.575, 8.678, 1.515], [12.823, 4.605, 9.983], [9.31, 6.221, 13.752], [6.349, 14.04, 8.893], [1.205, 12.577, 1.764], [10.802, 13.936, 0.062], [14.657, 8.501, 0.445], [14.055, 1.211, 11.902], [7.502, 8.213, 6.493], [1.005, 13.804, 12.073], [8.919, 11.689, 14.068], [9.246, 2.114, 13.759], [8.006, 12.187, 1.844], [4.231, 13.438, 0.174], [12.741, 12.889, 5.859], [7.501, 12.913, 11.243], [6.147, 8.255, 0.694], [1.963, 13.925, 9.527], [1.18, 2.8, 14.368]]}}, "structure_relaxed_by_dft": {"cubic_cell_side_angstrom": 14.894, "positions_angstrom": {"Ge": [[2.609, 9.961, 5.492], [10.089, 0.006, 4.568], [14.02, 6.769, 8.806], [11.691, 7.853, 11.063], [6.502, 0.835, 3.505], [14.128, 5.098, 5.665], [2.732, 5.016, 4.495], [1.071, 11.295, 7.748], [3.979, 1.782, 4.89], [1.907, 4.679, 8.096], [1.967, 6.31, 13.695], [4.204, 2.144, 8.887], [4.61, 8.102, 3.947], [10.748, 3.555, 4.608]], "Se": [[4.281, 8.451, 6.274], [10.242, 2.753, 6.775], [0.643, 4.51, 12.815], [10.663, 14.699, 10.593], [6.761, 8.813, 3.246], [10.128, 11.683, 9.056], [13.479, 8.854, 9.82], [13.809, 11.402, 13.993], [0.026, 3.495, 7.25], [6.066, 2.882, 4.659], [0.634, 0.29, 0.439], [1.308, 6.494, 1.076], [10.029, 7.224, 9.455], [9.414, 5.452, 4.108], [3.011, 12.061, 6.569], [4.352, 0.308, 10.434], [9.512, 6.222, 6.398], [10.829, 9.383, 12.651], [3.775, 4.756, 6.622], [14.366, 14.452, 4.441], [4.89, 10.475, 12.968], [6.656, 0.128, 14.492], [12.795, 0.752, 10.174], [6.87, 1.761, 1.32], [3.579, 2.215, 13.617], [7.229, 6.187, 0.617], [2.181, 2.849, 3.73], [12.141, 8.597, 3.619], [9.556, 5.062, 10.295], [11.378, 0.648, 6.482], [1.829, 10.278, 9.781], [7.811, 14.311, 4.899], [0.86, 6.429, 4.536], [4.392, 14.655, 3.697], [12.813, 6.734, 6.728], [4.152, 10.413, 9.206], [2.892, 9.598, 3.161], [0.371, 9.61, 6.216], [12.614, 6.011, 12.231], [12.174, 2.808, 14.467], [10.192, 1.836, 3.015], [14.387, 12.941, 8.271], [11.084, 6.085, 0.912], [10.885, 12.746, 3.901], [14.333, 9.457, 2.881], [8.96, 9.962, 5.683], [13.052, 3.814, 3.998], [2.637, 3.501, 10.016], [1.374, 13.277, 3.75], [1.45, 8.35, 12.523], [4.248, 6.004, 13.035], [7.417, 5.31, 11.263], [6.383, 3.021, 8.471], [3.38, 0.895, 7.021], [4.447, 5.885, 3.118], [1.492, 6.926, 8.665]], "Te": [[9.294, 1.819, 11.306], [12.171, 11.435, 12.012], [13.152, 1.167, 1.313], [10.896, 10.0, 7.329], [5.288, 11.79, 1.645], [12.43, 12.014, 1.281], [2.56, 9.883, 14.214], [6.01, 5.438, 9.138], [7.936, 10.565, 10.089], [5.055, 8.896, 11.03], [5.186, 4.095, 14.474], [10.786, 8.6, 1.558], [13.161, 4.661, 10.105], [9.315, 6.23, 14.022], [6.108, 14.09, 8.927], [1.134, 12.743, 1.239], [10.826, 13.841, 0.03], [14.69, 8.61, 0.554], [14.052, 0.52, 12.391], [7.666, 7.896, 6.614], [0.852, 13.263, 11.84], [8.961, 11.91, 14.115], [9.727, 2.054, 14.004], [7.918, 12.422, 1.766], [4.408, 13.94, 14.795], [12.82, 12.769, 5.643], [7.381, 12.986, 11.191], [6.27, 8.621, 0.748], [1.631, 14.19, 9.412], [1.521, 3.148, 14.765]]}}, "run_times": ["melt and quench on a learned NEP in LAMMPS, and an anneal on PET-MAD-S 1.6, 6 runs (100 atoms): 1,180 to 1,539 s each on 4 vCPUs (AMD EPYC).", "r²SCAN+rVV10 relaxation in VASP, 6 runs (100 atoms): 1,132 to 3,291 s each on 16 vCPUs (AMD EPYC).", "r²SCAN response to a field in VASP, 4 runs (100 atoms): 2,222 to 3,519 s each on 16 vCPUs (AMD EPYC, Intel Xeon).", "r²SCAN+rVV10 force constants in VASP, 4 runs (100 atoms): 820 to 1,052 s each on 16 vCPUs (AMD EPYC, Intel Xeon).", "r²SCAN+rVV10 elastic constants in VASP, 6 runs (100 atoms): 869 to 1,839 s each on 16 vCPUs (AMD EPYC).", "HSE06 levels in VASP, 4 runs (100 atoms): 226 to 314 s each on 16 vCPUs (AMD EPYC).", "r²SCAN optical spectrum in VASP, 4 runs (100 atoms): 583 to 1,166 s each on 16 vCPUs (AMD EPYC)."]}